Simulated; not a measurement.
{"formula": "PtCu", "space_group": "R-3m", "property": "optical response and colour of a metal", "method": {"name": "r²SCAN", "program": "dft", "known_error": "In our tests on 21 metals, its reflectance near 633 nm missed the measured one by 4 percentage points in the median, but by 19 to 28 in copper, TiN and AuAl₂, and in an earlier test by 38 in VN."}, "notes": ["The spectrum is that of independent particles, without local fields or spin–orbit coupling. The free electrons' damping isn't calculated, but taken as 0.1 eV. The transitions between bands are smeared by 0.1 eV, and their lifetimes, which would smooth peaks and dips, are left out.", "A reflectance is a flat surface's at normal incidence, and the colour is that of its mirror reflection in daylight. They and ε are means over polarisations. The film is free-standing and has that mean ε, and the sunlight is AM1.5G. The sphere is far smaller than the wavelength, and a value for a range is a mean over photon energy.", "r²SCAN puts the filled d bands of Cu too high, so any transitions from them begin too low, in a true metal by some tenths of an eV.", "The lowest plasmon is taken as the first energy at which ε₁ rises through zero with an ε₂ under 2, or under 5 if that zero is sharp. The strongest peak of energy loss can lie far higher. Over 8 eV ε₁ often grazes zero, so the plasmon can be many eV wide, and another zero could have counted. Its energy hasn't been tested against measurement."], "caution": "The crystal's structure or ground state is in some doubt; see the notes after the results.", "values": {"unscreened_plasma_energy_of_free_electrons_eV": 7.16, "least_unscreened_plasma_energy_over_polarisations_eV": 5.13, "polarisation_of_plasmon_and_onset": "across c", "lowest_plasmon_eV": 23.9, "interband_onset_eV": null, "reflectance_percent": {"450 nm": 60, "550 nm": 64, "633 nm": 67, "650 nm": 67}, "permittivity_at_633_nm": {"ε1": -11, "ε2": 18}, "interband_ε2": {"0.5 eV": 63, "0.75 eV": 50, "1 eV": 39, "1.25 eV": 28, "1.5 eV": 21, "2 eV": 17, "3 eV": 11, "5 eV": 5.0}, "plasmonic_quality_−ε1/ε2_at_633_nm": 0.63, "colour_CIELAB": {"L*": 84, "a*": 0, "b*": 4, "C*": 4}, "sunlight_absorbed_by_an_opaque_piece_percent": 28, "daylight_through_a_10_nm_film_percent": 25, "width_of_hyperbolic_range_eV": 0.0, "absorption_of_a_small_sphere_in_water_um2_per_um3": {"400 to 700 nm": 18, "700 to 1350 nm": 3.4}, "mean_interband_ε2_from_800_to_2500_nm": 39}, "structure": {"cell": {"a": 2.72, "c": 12.748}, "sites": [["Pt", "3a", 0, 0, 0], ["Cu", "3b", 0, 0, 0.5]], "relaxed_in": "r²SCAN", "starting_structure": "a calculated one from the Materials Project"}, "ground_state": {"method": "r²SCAN", "program": "dft", "energy_above_hull_meV_per_atom": 0, "magnetic_order": "none"}, "notes_on_the_results": {"notes": ["The DFT code found the electrons' ground state again for the spectrum, with its own PAW datasets, at the structure that an earlier build had relaxed. The spectrum's ε₁ includes, at each photon energy, the part from the empty bands above those that are summed, and from the atoms' cores where their datasets allow that.", "The free electrons' plasma energy is 7.16 eV (8.0 across c and 5.1 along c). The plasmon is given for light polarised across c, where the crystal conducts best. That polarisation's ε₁ first rises through zero at 5.60 eV, but with an ε₂ of 4.5 that is too damped to count as a plasmon. With such a loss a zero counts only if its width is under a fifth of its energy, and this one's is more than that energy. The lowest zero that is sharp, or has little loss, is the plasmon at 23.90 eV.", "Up to 8 eV, the mean ε₂ of the transitions between bands has local peaks of 67 at 0.6 eV and 5.4 at 6.8 eV. For light polarised across c, the ε₂ of the transitions between bands is already over 1 at 0.3 eV, the lowest energy that is looked at, so no onset is given. A clear window, in which it stays under 1 just above the plasmon, is looked for only where the plasmon lies under 5 eV.", "The absorption of a small sphere of it in water has no strong, clear peak between 0.5 and 5 eV, but rises to 86 μm² per μm³ by 5 eV. The sphere's plasmon needs ε₁ near −3.5 and a small ε₂.", "From 6.92 eV to 7.31 eV, ε₁ is negative for one polarisation and positive for another, and that is the widest of several such stretches. But to count as hyperbolic it has to be larger in size than ε₂ in both, and no such range is 0.05 eV wide. Within that stretch it comes nearest at 7.04 eV, where ε is −0.20 + 5.2i across c and 0.19 + 4.3i along c.", "The remaining notes are on the crystal's structure and ground state.", "Learned potentials relaxed some other structures of this formula and put them higher, and DFT didn't calculate them, so one may still be lower."]}, "run_times": {"this_property": ["r²SCAN single point with independent-particle optics (2 atoms, 2,048 k-points, 16 empty bands, k·p interpolation between the k-points): 11 s on 16 vCPUs (Intel Xeon)."]}}